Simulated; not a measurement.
{"formula": "NiSi2", "space_group": "Fm-3m", "property": "dilute substitutional solute", "of": {"solute": "Co"}, "method": {"name": "r²SCAN supercell, relaxed in a fixed cell and corrected for its strain", "program": "dft", "known_error": "In pure non-magnetic metals, plain r²SCAN missed 22 measured heats of solution by 0.13 eV on average and up to 0.5, 32 changes of volume by 0.6 Å³ and up to 3.8, with transition metals' the worst, and 18 bindings with a vacancy by 0.07 eV and up to 0.2, and all three heats at saturation were 0.3 to 0.7 eV too high; no compound was checked."}, "notes": ["One atom of Co took the place of one of Ni or Si in a supercell of 48 atoms that repeats every 9.3 Å, and the atoms were relaxed in the fixed cell. Each of two unlike sites was calculated.", "No site between the atoms was calculated. Each relaxation kept its starting symmetry, so a lower form with less would have been missed. Zero-point motion and the entropy of vibrations are left out."], "values": {"replaces": "Ni", "heat_of_solution_from_its_element_eV": -1.63, "chemical_potential_of_the_replaced_atom_for_that_heat_from_its_element_eV": -1.05, "heat_of_solution_at_saturation_eV": -0.15, "change_of_volume_Å3_per_solute_atom": -3.6}, "structure": {"cell": {"a": 5.384}, "sites": [["Ni", "4a", 0, 0, 0], ["Si", "8c", 0.25, 0.25, 0.25]], "relaxed_in": "r²SCAN", "starting_structure": "a measured one from the Crystallography Open Database"}, "ground_state": {"method": "r²SCAN", "program": "dft", "energy_above_hull_meV_per_atom": 0, "magnetic_order": "none"}, "notes_on_the_results": {"notes": ["Its heat of solution on Ni is −1.63 eV, counted from ferromagnetic fcc Co (space group Fm-3m, lower in r²SCAN than its usual form), so dissolving it gives off heat. That is for the growth of the host that favours the solute most, with a chemical potential, counted from the element at 0 K, of −1.05 eV for Ni, in equilibrium with elemental Si. It would be −0.25 eV on Si, in the growth that favours each. So those differences aren't site preferences. In a growth in which the host is poorest in Ni, the Co prefers the site of Ni to that of Si by 1.48 eV. In a growth in which the host is poorest in Si, the Co prefers the site of Ni to that of Si by 1.17 eV. At saturation the heat on Ni is −0.15 eV, with chemical potentials, counted from the elements at 0 K, of −1.27 eV for Co and −0.85 eV for Ni, in equilibrium with solid CoNiSi₄ from the Materials Project. With little or no cost even then, it may dissolve far beyond the dilute limit, or form a compound that isn't listed. r²SCAN puts the magnetic metal Co too low in energy beside many of its compounds, so a heat that is counted from it may be some tenths of an eV too high, above all where the solute loses its moment.", "Relaxing moves the nearest atoms: 8 Si by 0.02 Å inwards on average. By the cell's stress and the host's bulk modulus, each atom of Co would shrink the crystal by 3.6 Å³, or 28% of a mean atom's volume. The Co has next to no moment."]}, "run_times": {"this_property": ["Choice of a supercell: 4 s on 16 vCPUs (AMD EPYC).", "r²SCAN single point, 3 runs (3 atoms, 5,488 k-points): 6 to 7 s each on 4 vCPUs, summing to 19 s.", "r²SCAN single point, 4 runs (48 atoms): from 15 s (3×3×3 k-mesh, spin-polarised) to 2.0 min (7×7×7 k-mesh, spin-polarised) on 16 vCPUs (AMD EPYC), summing to 3.2 min.", "r²SCAN relaxation in a fixed cell, 7 runs (48 atoms, 3×3×3 k-mesh): from 12 s (4 steps) to 39 s (spin-polarised, 5 steps) on 16 vCPUs (AMD EPYC), summing to 2.3 min.", "Together these used 90 vCPU-minutes.", "Its runs, timed or not, include those on the perfect crystal, but not any shared ones behind its elements' energies and its competing phases."]}}